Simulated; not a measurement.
{"formula": "SrV2O6", "space_group": "Pnma", "property": "core-level binding energy in X-ray photoemission", "of": {"line": "Sr 3d5/2"}, "method": {"name": "HSE06 without the valence electrons' spin–orbit coupling, with a core electron taken out of one atom in a supercell of 108 atoms, and the valence electrons relaxed (ΔSCF)", "program": "dft", "known_error": "In our tests without moments, this calculation in HSE06 put 15 measured lines of elements past Ti too low by 0.4 to 2.8 eV, so only differences between one element's crystals should be set against measurements."}, "notes": ["The hole leaves the supercell charged. The DFT code adds 0.42 eV for its periodic images, with the electrons' permittivity of 3.9 to 4.9 that it gives in r²SCAN.", "Counted from the valence band's top, an energy tells as much of that top as of the atom's charge, and a spectrum that is counted from the Fermi level would lie higher.", "The energies are the calculation's own, with no measured line to set their scale. In the supercell, the DFT code's search for a lower state of the electrons was off. Satellites, vibrations and surfaces are left out.", "The remaining notes are on the crystal's structure and ground state.", "In our tests on thirteen oxides of pentavalent V, the gap in r²SCAN was from 13% narrower than the measured one to 30% wider, and more often wider."], "values": {"binding_energy_from_the_valence_band_top_eV": 128.98, "counted_from": "the valence band's top"}, "structure": {"cell": {"a": 9.688, "b": 3.645, "c": 12.72}, "sites": [["Sr", "4c", 0.1338, 0.25, 0.1175], ["V", "4c", 0.0025, 0.25, 0.6327], ["V", "4c", 0.2427, 0.25, 0.4065], ["O", "4c", 0.0336, 0.25, 0.4036], ["O", "4c", 0.171, 0.25, 0.6082], ["O", "4c", 0.2818, 0.25, 0.284], ["O", "4c", 0.308, 0.25, 0.9306], ["O", "4c", 0.3927, 0.25, 0.4749], ["O", "4c", 0.4744, 0.25, 0.7399]], "relaxed_in": "r²SCAN", "starting_structure": "a measured one from the Crystallography Open Database"}, "ground_state": {"method": "r²SCAN", "program": "dft", "energy_above_hull_meV_per_atom": 0, "magnetic_order": "none"}, "notes_on_the_results": {"notes": ["The same calculation in plain r²SCAN gives 131.04 eV. Part of that difference is the core's own, and alike in all of the element's crystals."]}, "run_times": {"this_property": ["HSE06 single point (36 atoms, 12 k-points): 20 s on 16 vCPUs (AMD EPYC).", "r²SCAN DFPT permittivity and Born charges with their ground state (36 atoms, 20 k-points, further k-points of its own for the field's response): 26 s on 16 vCPUs (AMD EPYC).", "pydefect, image-charge correction: 1 s on 4 vCPUs (AMD EPYC).", "HSE06 ΔSCF core-level binding energy from a ground state and a spin-polarised core-hole run (108 atoms, 4 k-points): 66 min on 32 vCPUs (AMD EPYC).", "r²SCAN single point (36 atoms, 12 k-points): 7 s on 4 vCPUs (AMD EPYC).", "r²SCAN ΔSCF core-level binding energy from a ground state and a spin-polarised core-hole run (108 atoms, 4 k-points): 96 s on 16 vCPUs (AMD EPYC).", "Together these used 36 vCPU-hours."]}}